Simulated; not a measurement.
{"formula": "Y2Ni4InSn3", "space_group": "P-4m2", "property": "optical response and colour of a metal", "method": {"name": "r²SCAN", "program": "dft", "known_error": "In our tests on 21 metals, its reflectance near 633 nm missed the measured one by 4 percentage points in the median, but by 19 to 28 in copper, TiN and AuAl₂, and in an earlier test by 38 in VN."}, "notes": ["The spectrum is that of independent particles, without local fields or spin–orbit coupling. The free electrons' damping isn't calculated, but taken as 0.1 eV. The transitions between bands are smeared by 0.1 eV, and their lifetimes, which would smooth peaks and dips, are left out.", "A reflectance is a flat surface's at normal incidence, and the colour is that of its mirror reflection in daylight. They and ε are means over polarisations. The film is free-standing and has that mean ε, and the sunlight is AM1.5G. The sphere is far smaller than the wavelength, and a value for a range is a mean over photon energy. The dip is the lowest clear local minimum from 390 to 750 nm, and its place is only rough.", "The lowest plasmon is taken as the first energy at which ε₁ rises through zero with an ε₂ under 2, or under 5 if that zero is sharp. The strongest peak of energy loss can lie far higher. Over 8 eV ε₁ often grazes zero, so the plasmon can be many eV wide, and another zero could have counted. Its energy hasn't been tested against measurement."], "structure": {"cell": {"a": 4.328, "c": 10.182}, "sites": [["Y", "2g", 0, 0.5, 0.2385], ["Ni", "1a", 0, 0, 0], ["Ni", "1b", 0.5, 0.5, 0], ["Ni", "2g", 0, 0.5, 0.6339], ["In", "1c", 0.5, 0.5, 0.5], ["Sn", "1d", 0, 0, 0.5], ["Sn", "2g", 0, 0.5, 0.8739]], "relaxed_in": "r²SCAN", "starting_structure": "a guess, made by putting other elements into a known structure and scaling its cell"}, "values": {"unscreened_plasma_energy_of_free_electrons_eV": 4.71, "least_unscreened_plasma_energy_over_polarisations_eV": 4.36, "polarisation_of_plasmon_and_onset": "across c", "lowest_plasmon_eV": 14.39, "interband_onset_eV": null, "reflectance_percent": {"450 nm": 38, "550 nm": 42, "633 nm": 50, "650 nm": 52}, "permittivity_at_633_nm": {"ε1": -2.7, "ε2": 11}, "dip_in_reflectance": {"wavelength_nm": 420, "reflectance_percent": 38}, "interband_ε2": {"0.5 eV": 56, "0.75 eV": 28, "1 eV": 18, "1.25 eV": 14, "1.5 eV": 13, "2 eV": 10, "3 eV": 10, "5 eV": 8.6}, "plasmonic_quality_−ε1/ε2_at_633_nm": 0.24, "colour_CIELAB": {"L*": 71, "a*": 3, "b*": 5, "C*": 6}, "sunlight_absorbed_by_an_opaque_piece_percent": 43, "daylight_through_a_10_nm_film_percent": 39, "width_of_hyperbolic_range_eV": 0.0, "absorption_of_a_small_sphere_in_water_um2_per_um3": {"400 to 700 nm": 21, "700 to 1350 nm": 8.1}, "mean_interband_ε2_from_800_to_2500_nm": 23}, "ground_state": {"method": "r²SCAN", "program": "dft", "energy_above_hull_meV_per_atom": 35, "magnetic_order": "none"}, "notes_on_the_results": {"notes": ["The free electrons' plasma energy is 4.71 eV (4.9 across c and 4.4 along c). The plasmon is given for light polarised across c, where the crystal conducts best. That polarisation's ε₁ first rises through zero at 2.09 eV, but with an ε₂ of 11 that is too damped to count as a plasmon. The lowest zero that is sharp, or has little loss, is the plasmon at 14.39 eV.", "Up to 8 eV, the mean ε₂ of the transitions between bands has a local peak of 12 at 3.4 eV. For light polarised across c, the ε₂ of the transitions between bands is already over 1 at 0.3 eV, the lowest energy that is looked at, so no onset is given. A clear window, in which it stays under 1 just above the plasmon, is looked for only where the plasmon lies under 5 eV.", "The absorption of a small sphere of it in water has no strong, clear peak between 0.5 and 5 eV, but rises to 53 μm² per μm³ by 5 eV. The sphere's plasmon needs ε₁ near −3.5 and a small ε₂.", "From 3.92 eV to 4.64 eV, ε₁ is negative for one polarisation and positive for another, and that is the widest of several such stretches. But to count as hyperbolic it has to be larger in size than ε₂ in both, and no such range is 0.05 eV wide. Within that stretch it comes nearest at 4.35 eV, where ε is 0.99 + 9.5i across c and −1.0 + 9.5i along c."]}, "run_times": {"this_property": ["r²SCAN single point with independent-particle optics (10 atoms, 294 k-points, 147-point k-mesh for the optics, 164 bands, k·p interpolation between the k-points): 2.2 min on 4 vCPUs (AMD EPYC)."]}}